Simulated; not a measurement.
{"formula": "La2SiO4Te", "space_group": "Pbcm", "property": "refractive index and optical absorption", "method": {"name": "r²SCAN by independent particles, moved to HSE06's gap, without excitons, local fields, phonons or spin–orbit coupling", "program": "dft", "known_error": "In our tests on 54 crystals with direct gaps over 1.2 eV, it missed the refractive index measured below the gap by 3% on average, while Abbe numbers were about a quarter too high, and absorption near the edge was often only half the measured."}, "notes": ["If p, d or f levels of Te form a band edge, spin–orbit coupling mixes them, which can brighten a weak or forbidden transition, though not one that parity forbids, and can shrink the spread between polarisations. r²SCAN misplaces the f levels of La, so the transitions from or to them are unreliable.", "The onsets share the error of HSE06's gap. In our tests on 150 semiconductors to which it gave 1 to 4 eV, HSE06 missed the measured gap by 0.3 eV on average, and was up to about 1 eV too narrow in ionic ones.", "Coordinates of k are in the reciprocal axes of the conventional cell.", "The remaining notes are on the crystal's structure and ground state.", "The gap in r²SCAN is typically 20 to 30% too narrow, by our tests."], "caution": "Some of these results are doubtful; see the notes after them.", "values": {"refractive_index_at_long_wavelengths": 2.31, "electronic_permittivity": 5.34, "refractive_index_at_589_nm": 2.44, "refractive_index_at_589_nm_by_polarisation": {"along a": 2.46, "along b": 2.45, "along c": 2.41}, "birefringence_at_long_wavelengths": 0.051, "birefringence_at_589_nm": 0.053, "abbe_number": 13, "onset_of_direct_absorption_at_1_per_μm_eV": 3.2, "onset_above_band_gap_eV": 0.08, "onset_of_direct_absorption_at_10_per_μm_eV": 3.34, "direct_absorption_at_589_nm_per_μm": 0, "efficiency_of_an_ideal_solar_cell_0.5_μm_thick_by_direct_absorption_percent": 2.9}, "structure": {"cell": {"a": 6.433, "b": 7.373, "c": 11.386}, "sites": [["La", "4c", 0.1114, 0.25, 0], ["La", "4d", 0.3895, 0.5423, 0.25], ["Si", "4c", 0.6131, 0.25, 0], ["O", "8e", 0.2351, 0.5814, 0.0358], ["O", "8e", 0.4547, 0.2273, 0.613], ["Te", "4d", 0.0986, 0.932, 0.25]], "relaxed_in": "r²SCAN", "starting_structure": "a guess, made by putting other elements into another crystal's structure, and relaxing or resizing it with learned potentials"}, "ground_state": {"method": "r²SCAN", "program": "dft", "energy_above_hull_meV_per_atom": 0, "magnetic_order": "none"}, "notes_on_the_results": {"notes": ["Every transition is moved up by 0.58 eV, which makes the least direct gap 3.12 eV, as in HSE06. That is also its band gap.", "The transition across r²SCAN's least direct gap, at the zone-boundary point k = (0.5, 0, 0), is weak: its Kane energy 2|p|²/m is 0.08 eV, as a mean over polarisations (0.00 along a, 0.24 along b and 0.00 along c). The first transition at that point whose mean Kane energy is 1 eV or more lies 1.31 eV higher.", "Some polarisation reaches 1 per μm at 3.18 eV, and at 3.28 eV all of them do, a spread of 0.10 eV. By axis, it is first reached at 3.28 eV along a, 3.18 eV along b and 3.20 eV along c.", "Up to 10 eV, the mean ε₂, smoothed by 0.1 eV, has peaks of 2.1 at 3.5 eV, 6.5 at 4.6 eV and 6.8 at 5.8 eV.", "Sunlight (AM1.5G) offers 1.3 mA/cm² above the band gap of 3.12 eV, of which a film 500 nm thick on a mirror, with no reflection at its front, absorbs 1.1. With only the radiative loss of a perfect absorber with that gap, a film's efficiency would be 2.9%.", "Spin–orbit coupling, which is left out, narrows the least direct gap by 0.08 eV, and may move the onsets by as much."]}, "run_times": {"this_property": ["HSE06 single point with band energies (32 atoms, 18 k-points, bands at 6 k-points): 39 s on 16 vCPUs (AMD EPYC).", "r²SCAN single point with independent-particle optics (32 atoms, 36 k-points, 18-point k-mesh for the optics, 337 bands, k·p interpolation between the k-points): 2.7 min on 4 vCPUs (AMD EPYC).", "r²SCAN single point with independent-particle optics (32 atoms, 36 k-points, 1 k-point for the optics, 150 empty bands): 45 s on 4 vCPUs (AMD EPYC).", "Together these used 24 vCPU-minutes."]}}